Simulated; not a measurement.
{"formula": "Y3Rh7Si4", "space_group": "C2/m", "property": "relaxed structure and formation energy", "method": {"name": "r²SCAN", "program": "dft", "known_error": "On alloys and other crystals with few anions or none in our tests, it missed measured formation enthalpies by 0.05 eV per atom and volumes by 1.5% on average. Its competing phases and elements may have used any of our builds. Put on one zero, their energies agreed within 0.13 meV per atom in nine of ten, but about one magnetic run in fifty ended in another state."}, "notes": ["A learned potential took the relaxation's first steps, and DFT finished it. No distortion of lower symmetry was looked for, except any that an order of spins or orbitals brings, so the crystal may be unstable against one.", "The hull is built from a list of measured and predicted phases of these elements, in the same method. Most of those were relaxed by a learned potential and then loosely by DFT, which in a few left the potential's cell as it was.", "In our tests the cohesive energies of 22 transition metals missed by 0.4 eV per atom on average, and a compound carries its elements' errors in proportion.", "The states at the Fermi level are averaged over about 0.1 eV.", "A label such as Y1 counts that element's sites, in the structure's order.", "The formation energy is relative to hcp Y (ferromagnetic in r²SCAN, unlike the real metal; the moments lower that metal by about 40 meV per Y atom), fcc Rh and diamond Si.", "Our list of phases has no other structure of this formula, so none was compared."], "values": {"formation_energy_eV_per_atom": -1.072, "energy_above_hull_meV_per_atom": 39, "cohesive_energy_eV_per_atom": 6.01, "band_gap_eV": 0.0, "states_at_fermi_level_per_eV_per_atom": 0.36, "unenhanced_sommerfeld_coefficient_mJ_per_K2_per_mol_of_atoms": 0.86, "density_g_per_cm3": 8.09, "volume_Å3_per_atom": 16.13, "magnetic_order": "none", "dimensions_of_bonding": 3, "is_polar": false, "nearest_neighbours_Å": {"Rh–Si": 2.38, "Y–Si": 2.85, "Y–Rh": 2.89}, "neighbours": {"Y1": "6 Si (2 at 2.85 and 4 at 3.08 Å) and 10 Rh (4 at 3.15, 2 at 3.17 and 4 at 3.39 Å)", "Y2": "10 Rh at 2.89 to 3.29 Å and 4 Si (2 at 2.95 and 2 at 3.00 Å) [1 more Si at 3.48 Å]", "Rh1": "2 Si at 2.52 Å (180° apart), 4 Y at 2.89 Å and 6 Rh (4 at 2.92 and 2 at 2.96 Å)", "Rh2": "3 Si (2 at 2.38 and 1 at 2.44 Å), 5 Rh (2 at 2.81, 2 at 2.91 and 1 at 2.96 Å) and 4 Y (2 at 2.96, 1 at 3.04 and 1 at 3.17 Å)", "Rh3": "4 Si (2 at 2.43 and 2 at 2.55 Å), 3 Rh (1 at 2.74 and 2 at 3.00 Å) and 5 Y (2 at 2.99, 1 at 3.29 and 2 at 3.39 Å)", "Rh4": "3 Si (1 at 2.39 and 2 at 2.47 Å), 5 Rh (1 at 2.74, 2 at 2.81 and 2 at 2.92 Å) and 4 Y (1 at 2.98, 1 at 3.00 and 2 at 3.15 Å)", "Si1": "6 Rh at 2.43 to 2.55 Å and 3 Y (1 at 2.85 and 2 at 2.95 Å)", "Si2": "5 Rh at 2.38 to 2.44 Å and 4 Y (2 at 3.00 and 2 at 3.08 Å) [1 more Y at 3.48 Å]"}, "shortest_distances_of_other_pairs_Å": {"Si–Si": 3.84, "Y–Y": 3.99}, "lowest_mixture_of_other_formulas": [{"formula": "YRh2Si", "space_group": "Cmcm", "share_of_atoms": 0.571, "formation_energy_eV_per_atom": -1.097, "structure_is_by_analogy": true}, {"formula": "YRh3Si2", "space_group": "Imma", "share_of_atoms": 0.429, "formation_energy_eV_per_atom": -1.132, "structure_is_from": "the Materials Project"}], "energy_above_that_mixture_meV_per_atom": 39}, "structure": {"cell": {"a": 15.109, "b": 3.986, "c": 9.153, "beta": 125.01}, "sites": [["Y", "2a", 0, 0, 0], ["Y", "4i", 0.3312, 0, 0.336], ["Rh", "2c", 0, 0, 0.5], ["Rh", "4i", 0.1645, 0, 0.4214], ["Rh", "4i", 0.304, 0, 0.9531], ["Rh", "4i", 0.4955, 0, 0.7296], ["Si", "4i", 0.1132, 0, 0.8366], ["Si", "4i", 0.3338, 0, 0.7186]], "relaxed_in": "r²SCAN", "before_relaxation": {"source": "a calculated one from the Alexandria database", "space_group": "C2/m", "cell": {"a": 15.194, "b": 4.013, "c": 9.207, "beta": 124.95}, "sites": [["Y", "2a", 0, 0, 0], ["Y", "4i", 0.3299, 0, 0.3338], ["Rh", "2c", 0, 0, 0.5], ["Rh", "4i", 0.164, 0, 0.4215], ["Rh", "4i", 0.3041, 0, 0.9531], ["Rh", "4i", 0.4955, 0, 0.7292], ["Si", "4i", 0.1127, 0, 0.8357], ["Si", "4i", 0.3338, 0, 0.7194]]}}, "notes_on_the_results": {"notes": ["The relaxed crystal is itself among the listed phases, one from Alexandria.", "No lower state came from starting with parallel spins."]}, "run_times": {"relaxation_and_ground_state": ["The learned potential PET-MAD, first guess at the structure, which DFT may not use (14 atoms): 14 s on 4 vCPUs (AMD EPYC).", "r²SCAN single point, 2 runs (14 atoms): 15 s (135 k-points, light settings) and 21 s (48 k-points, spin-polarised) on 4 vCPUs (AMD EPYC).", "r²SCAN single point, 3 runs (14 atoms): from 9 s (135 k-points, spin-polarised, light settings) to 15 s (432 k-points) on 16 vCPUs (AMD EPYC), summing to 35 s.", "r²SCAN relaxation (14 atoms, 160 k-points, 5 steps): 14 s on 16 vCPUs (AMD EPYC).", "r²SCAN single point with band energies (14 atoms, 225 k-points, bands at 309 k-points): 23 s on 16 vCPUs (AMD EPYC).", "Together these used 23 vCPU-minutes."]}}